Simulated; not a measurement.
{"material": "amorphous Nb₆₇Hf₃₃ oxide", "family": "optical oxide films and glasses", "design": {"base": "Nb", "second": "Hf", "second_percent": 33, "third": null, "third_percent": 0, "fourth": null, "fourth_percent": 0}, "nominal_atomic_percent": {"Hf": 9.9, "Nb": 20.09, "O": 70.01}, "method": "The learned potential PET-MAD-S 1.6 cooled 6 melts of about 100 atoms (starting temperature 3900 to 4500 K) at 86 to 98 K/ps, with its pressure corrected to DFT's, to 45% of their starting temperature, and then to 300 K in a few ps. r²SCAN+rVV10 then relaxed each glass's atoms and volume at 0 K. Springs kept the hot anions from pairing. So fast a quench leaves more disorder than a real glass has, and the composition may really crystallise or unmix. VASP then calculated the cells in r²SCAN+rVV10 at one k-point, without spin. A cell counts as relaxed if no force is over 0.15 eV/Å. A learned potential proposes how the ions follow a strain or a field, and directions in which it slides are pinned. That can leave one cell's modulus a fifth too high. The moduli are Voigt's averages, an upper bound. Neighbours are counted within 1.32 times the cation's usual distance to its three nearest anions, and their means are over the cations. The mean bond length averages each kind of bond's median. The formation energy is from the elements' crystals and molecules, whose runs had their own cutoff and k-meshes, with no correction. The electrons' responses are plain r²SCAN's. The spectrum is of independent electrons on a finer mesh, with the empty bands raised by HSE06's shift. Tauc's line is fitted where α is 30,000 to 200,000 per cm, and no gap is given where it ends well below the cells' lowest transitions. The index is at 633 nm, from ε∞ in a finite field, with that spectrum's dispersion.", "check_against_measurements": {"summary": "Against measurements on dense films and bulk glasses of oxides and oxynitrides, this method's mean error, and its root-mean-square error in a change, were: density 1% low and 5% (45 cases); Young's modulus 18% low and 21% (29 cases); index 1% high and 3% (34 cases); dielectric constant κ 3% low and 37% (76 cases); Tauc gap 13% low and 23% (31 cases, and 1 with no value). Over amorphous materials of all sorts, they were 1% high and 2% for 50 bond lengths, and 1% high and 13% for 53 coordination numbers. No formation energy or thermal conductivity was compared.", "properties": {"density": {"bar": "met", "least_change_taken_as_resolved": "12%"}, "Young's modulus": {"bar": "missed, with an error in a change of 21% (23% among films), against a bar of 11% and 64% for predicting no change", "least_change_taken_as_resolved": "26%"}, "refractive index": {"bar": "missed, with an error in a change of 4.1% among films, against a bar of 3.5% and 19% for predicting no change", "least_change_taken_as_resolved": "7%"}, "dielectric constant κ": {"bar": "missed, with an error in a change of 37% (45% among films), against a bar of 15% and 90% for predicting no change", "least_change_taken_as_resolved": "57%"}, "Tauc gap": {"bar": "missed, with an error in a change of 23%, against a bar of 9% and 39% for predicting no change", "least_change_taken_as_resolved": "26%"}, "mean bond length": {"bar": "missed, with an error in a change of 2.7% among films, against a bar of 2% and 22% for predicting no change", "least_change_taken_as_resolved": "4%"}, "mean coordination number": {"bar": "missed, with an error in a change of 13% (15% among films), against a bar of 10% and 69% for predicting no change", "least_change_taken_as_resolved": "17%"}}}, "density_g_per_cm3": {"mean": 5.83, "standard_error": 0.149, "cells": 6}, "youngs_modulus_gpa": {"mean": 96.912, "standard_error": 7.003, "cells": 6}, "refractive_index": {"mean": 2.176, "standard_error": 0.027, "cells": 4}, "static_dielectric_constant": {"mean": 20.43, "standard_error": 0.694, "cells": 4}, "tauc_gap_ev": {"mean": 4.247, "standard_error": 0.059, "cells": 4}, "mean_coordination": {"mean": 5.939, "standard_error": 0.082, "cells": 6}, "mean_bond_length_angstrom": {"mean": 2.019, "standard_error": 0.005, "cells": 6}, "formation_energy_ev_per_atom": {"mean": -3.109, "standard_error": 0.007, "cells": 6}, "reuss_lower_bound_on_youngs_modulus_gpa": 82.341, "neighbours": {"Hf": {"O": {"number": 6.356, "median_distance_angstrom": 2.098}}, "Nb": {"O": {"number": 5.733, "median_distance_angstrom": 1.976}}, "O": {"Hf": {"number": 0.897, "median_distance_angstrom": 2.098}, "Nb": {"number": 1.646, "median_distance_angstrom": 1.976}}}, "spectrum": {"note": "Near and below the gap it includes the defect states that so fast a quench leaves.", "photon_energy_ev": [3.2, 3.7, 4.2, 4.7, 5.2, 5.7, 6.2, 6.7, 7.2], "epsilon_2": [0.0, 0.0, 0.033, 0.543, 2.208, 4.002, 5.204, 5.4, 5.139]}, "notes_on_the_results": {"remarks": ["HSE06's highest filled and lowest empty levels at Γ, which may be a defect's, lie 4.25, 4.35, 4.21, 3.93 eV apart in the cells. It puts the six levels on each side of the gap 1.08 eV further apart, on average, than r²SCAN does.", "Tauc's line is fitted to the cells' mean r²SCAN spectrum of independent electrons, raised by that much, where α is 30,000 to 200,000 cm⁻¹. α first reaches 10,000 cm⁻¹ at 4.40 eV and 100,000 cm⁻¹ at 4.95 eV.", "The cells' own indices are 2.191, 2.184, 2.100, 2.227, and those cells' mean density is 5.969 g/cm³."]}, "run_times": ["melt and quench on the learned potential PET-MAD-S 1.6 (with VASP's single points, to correct its pressure), 6 runs (97 to 100 atoms): 6,517 to 10,797 s each on 4 vCPUs (AMD EPYC).", "r²SCAN+rVV10 relaxation in VASP, 6 runs (97 to 100 atoms): 353 to 1,200 s each on 16 vCPUs (AMD EPYC, Intel Xeon).", "r²SCAN response to a field in VASP, 4 runs (100 atoms): 1,561 to 3,611 s each on 16 vCPUs (AMD EPYC, Intel Xeon).", "r²SCAN+rVV10 force constants in VASP, 4 runs (100 atoms): 622 to 2,183 s each on 16 vCPUs (AMD EPYC, Intel Xeon).", "r²SCAN+rVV10 elastic constants in VASP, 6 runs (97 to 100 atoms): 813 to 1,777 s each on 16 vCPUs (AMD EPYC, Intel Xeon).", "HSE06 levels in VASP, 4 runs (100 atoms): 175 to 319 s each on 16 vCPUs (AMD EPYC, Intel Xeon).", "r²SCAN optical spectrum in VASP, 4 runs (100 atoms): 702 to 1,197 s each on 16 vCPUs (AMD EPYC, Intel Xeon).", "r²SCAN response to a field in VASP (again, by damped steps, as the Born charges had missed their sum rule) (100 atoms): 8,278 s on 16 vCPUs (AMD EPYC)."]}